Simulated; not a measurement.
{"formula": "Sr2Zn4InAl3", "space_group": "P-4m2", "property": "Bader charges", "method": {"name": "r²SCAN, with Bader's analysis of the density", "program": "our DFT code", "known_error": "In our tests on over 100 crystals, our DFT code's and VASP's mean charges of an element differed by 0.01 e in the median, and by about 0.3 e at most, in perchlorates, where our DFT code's match a calculation with all the electrons."}, "notes": ["Sites are numbered by element in the order of the structure's list, and are given only where an element's atoms differ by 0.05 e or more.", "A Bader charge is not an oxidation state: in a salt it's usually smaller, and in an alloy it also counts how the atoms share the space.", "Our own script averages the atoms' charges, and gives any maximum of the density on a bond between two like atoms of a non-metal or metalloid to those atoms.", "Electrons between the atoms, as in an electride, count as an atom's unless the density has a maximum there."], "structure": {"cell": {"a": 4.395, "c": 11.089}, "sites": [["Sr", "2g", 0, 0.5, 0.2415], ["Zn", "1a", 0, 0, 0], ["Zn", "1b", 0.5, 0.5, 0], ["Zn", "2g", 0, 0.5, 0.6448], ["In", "1c", 0.5, 0.5, 0.5], ["Al", "1d", 0, 0, 0.5], ["Al", "2g", 0, 0.5, 0.8752]], "relaxed_in": "r²SCAN", "starting_structure": "a calculated one from the Alexandria database"}, "values": {"mean_charges_e": {"Sr": 1.35, "Zn": -0.92, "In": -0.3, "Al": 0.43}, "charges_of_unlike_sites_e": {"Zn1": -0.89, "Zn2": -0.89, "Zn3": -0.95, "Al1": 0.33, "Al2": 0.49}, "mean_basin_volumes_Å3": {"Sr": 19.5, "Zn": 23.7, "In": 25.9, "Al": 18.1}}, "ground_state": {"method": "r²SCAN", "program": "our DFT code", "energy_above_hull_meV_per_atom": 49, "magnetic_order": "none"}, "run_times": {"this_property": ["Our DFT code, r²SCAN single point with Bader charges (10 atoms, 384 k-points): 39 s on 4 vCPUs (AMD EPYC)."]}}